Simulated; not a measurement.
{"formula": "Sc2Ga3Al", "space_group": "Fmmm", "property": "Bader charges", "method": {"name": "r²SCAN, with Bader's analysis of the density", "program": "our DFT code", "known_error": "In our tests on over 100 crystals, our DFT code's and VASP's mean charges of an element differed by 0.01 e in the median, and by about 0.3 e at most, in perchlorates, where our DFT code's match a calculation with all the electrons."}, "notes": ["Sites are numbered by element in the order of the structure's list, and are given only where an element's atoms differ by 0.05 e or more.", "A Bader charge is not an oxidation state: in a salt it's usually smaller, and in an alloy it also counts how the atoms share the space.", "Our own script averages the atoms' charges, and gives any maximum of the density on a bond between two like atoms of a non-metal or metalloid to those atoms.", "Electrons between the atoms, as in an electride, count as an atom's unless the density has a maximum there."], "structure": {"cell": {"a": 6.531, "b": 8.642, "c": 14.953}, "sites": [["Sc", "8f", 0.25, 0.25, 0.25], ["Sc", "8g", 0.2476, 0, 0], ["Ga", "8i", 0, 0, 0.1663], ["Ga", "16m", 0, 0.2499, 0.4169], ["Al", "8i", 0, 0, 0.3335]], "relaxed_in": "r²SCAN", "starting_structure": "a calculated one from the Alexandria database"}, "values": {"mean_charges_e": {"Sc": 1.39, "Ga": -1.17, "Al": 0.73}, "charges_of_unlike_sites_e": {"Ga1": -1.22, "Ga2": -1.14}, "mean_basin_volumes_Å3": {"Sc": 12.1, "Ga": 22.6, "Al": 13.7}}, "ground_state": {"method": "r²SCAN", "program": "our DFT code", "energy_above_hull_meV_per_atom": 16, "magnetic_order": "none"}, "run_times": {"this_property": ["Our DFT code, r²SCAN single point with Bader charges (12 atoms, 504 k-points): 13 s on 16 vCPUs (AMD EPYC)."]}}